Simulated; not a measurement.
{"formula": "Sr2NiZn4Ga3", "space_group": "P-4m2", "property": "plasma frequency and Fermi velocity", "method": {"name": "r²SCAN", "program": "The DFT code and BoltzTraP2 26.3.1", "known_error": "In our tests on 28 metals, its plasma frequencies missed the measured ones by 13% in the median and were mostly too high, most of all in the magnets Fe and FeSn, at 1.7 and 2.6 times the measured."}, "notes": ["BoltzTraP2 interpolated the bands from 680 irreducible k-points. The sums over the Fermi surface are at 300 K, without spin–orbit coupling. The plasma frequency is Drude's, unscreened. All electrons are taken to have one mean free path λ, which isn't calculated. Correlations that make electrons heavier are left out."], "values": {"plasma_frequency_eV": 4.74, "rms_fermi_velocity_1e5_m_per_s": 6.55, "resistivity_times_mean_free_path_1e-16_ohm_m2": 14.8, "lowest_plasma_frequency_eV": 3.39, "highest_plasma_frequency_eV": 5.28, "resistivity_times_mean_free_path_along_best_axis_1e-16_ohm_m2": 11.8, "resistivity_times_mean_free_path_along_worst_axis_1e-16_ohm_m2": 30.1}, "structure": {"cell": {"a": 4.303, "c": 10.524}, "sites": [["Sr", "2g", 0, 0.5, 0.2438], ["Ni", "1a", 0, 0, 0], ["Zn", "1c", 0.5, 0.5, 0.5], ["Zn", "1d", 0, 0, 0.5], ["Zn", "2g", 0, 0.5, 0.8817], ["Ga", "1b", 0.5, 0.5, 0], ["Ga", "2g", 0, 0.5, 0.6353]], "relaxed_in": "r²SCAN", "starting_structure": "a calculated one from the Alexandria database"}, "ground_state": {"method": "r²SCAN", "program": "dft", "energy_above_hull_meV_per_atom": 86, "magnetic_order": "none"}, "notes_on_the_results": {"notes": ["The plasma frequency is 5.28 eV in the ab plane and 3.39 along c, with a root mean square of 4.74. On their own k-mesh, these sums have 0.39 states per eV and atom at the Fermi level.", "The resistivity times λ is 11.8 × 10⁻¹⁶ Ω m² in the ab plane and 30.1 along c, with a harmonic mean of 14.8."]}, "run_times": {"this_property": ["r²SCAN single point with band energies (10 atoms, 256 k-points, bands at 50 k-points): 39 s on 4 vCPUs (Intel Xeon).", "r²SCAN single point with band energies, 6 runs (10 atoms, 256 k-points): from 17 s (bands at 252 k-points) to 51 s (bands at 320 k-points) on 16 vCPUs, summing to 3.8 min.", "BoltzTraP2, band interpolation and Boltzmann transport, 4 runs (10 atoms): from 4 s (6 bands, 50 irreducible k-points) to 9 s (7 bands, 680 irreducible k-points) on 4 vCPUs (AMD EPYC), summing to 25 s.", "Together these used 65 vCPU-minutes."]}}